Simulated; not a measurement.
{"formula": "Fe4NiPt", "space_group": "Pmmm", "property": "electric field gradients and quadrupole couplings", "method": {"name": "r²SCAN", "program": "our DFT code", "known_error": "These runs use our DFT code's usual PAW data, as the ground state did."}, "notes": ["The gradients are for atoms at rest. Vzz is the tensor's principal value of largest size. A coupling is the size of eQVzz/h, for the isotope's tabulated quadrupole moment Q (Stone, IAEA, INDC(NDS)-0833, 2021). A site's number counts its element's sites in the structure's order.", "Spin–orbit coupling is left out, which can move the gradients at and beside Pt. In our tests it moved some heavy elements' by next to nothing, and Bi's in Bi₂Se₃ by over half.", "We haven't compared a gradient at Pt with measurement, so the known error doesn't cover it.", "The gradients are those of the magnetic state, whose order, uneven filling of the orbitals or slight distortion can give a site a gradient or an asymmetry that the structure's symmetry forbids. Where it makes a site's atoms differ, the largest is given. An NQR line leaves out the hyperfine field of that order, which would split it.", "The remaining notes are on the crystal's structure and ground state.", "r²SCAN puts the magnetic metals Cr, Fe and Co too low in energy beside many of their compounds, so one that has been made can seem unstable, most of all where that element is among its competing phases.", "r²SCAN can give a metal moments that are too large, or that the real one lacks, and can choose the wrong order."], "caution": "Some of these results are doubtful; see the notes after them.", "structure": {"cell": {"a": 2.711, "b": 3.223, "c": 8.578}, "sites": [["Fe", "2q", 0, 0, 0.3181], ["Fe", "2t", 0.5, 0.5, 0.1575], ["Ni", "1a", 0, 0, 0], ["Pt", "1h", 0.5, 0.5, 0.5]], "relaxed_in": "r²SCAN", "starting_structure": "a calculated one from the Alexandria database"}, "values": {"sites": {"Fe1": {"Vzz_1e21_V_per_m2": 0.42, "asymmetry": 0.67}, "Fe2": {"Vzz_1e21_V_per_m2": -0.8, "asymmetry": 0.05}, "Ni": {"Vzz_1e21_V_per_m2": 5.71, "asymmetry": 0.83, "isotope": "61Ni", "quadrupole_coupling_size_MHz": 22.3, "highest_NQR_line_MHz": 12.4}, "Pt": {"Vzz_1e21_V_per_m2": -8.78, "asymmetry": 0.8, "Vzz_axis": "along a (towards a neighbouring Pt)"}}}, "ground_state": {"method": "r²SCAN", "program": "our DFT code", "energy_above_hull_meV_per_atom": 61, "magnetic_order": "ferromagnetic"}, "notes_on_the_results": {"notes": ["By Löwdin's projections in our DFT code, Pt's d orbitals hold 9.07 electrons, and dxy + dx²−y² − (dxz + dyz)/2 − dz² is +0.08, with z along the axis of Vzz. These counts move charge from anions to cations, so they compare only between sites with like neighbours, and to about 0.03 electron. A positive imbalance makes Vzz more positive, but uneven p orbitals, which aren't counted, often outweigh it.", "The gradient at Pt is what is left of large parts that cancel.", "The gradient at Ni is less sure than the known error says. In our repeats of gradients over 0.3 × 10²¹ V/m² that passed our other checks, our DFT code's and VASP's sizes differed by over a quarter at 17 of 48 sites of Ni, against 4% of the sites of most other elements.", "At Fe1, Fe2 and Ni, a coarser mesh of k-points may change the gradient by up to a quarter, or by 0.04 × 10²¹ V/m² where it is small.", "Where the asymmetry is near 1, Vzz's sign and axis say little."]}, "run_times": {"this_property": ["Our DFT code, r²SCAN single point with electric field gradients (6 atoms, 5,236 k-points, spin-polarised): 52 s on 16 vCPUs (Intel Xeon).", "Our DFT code, r²SCAN single point with electric field gradients on a coarser k-mesh as a check (6 atoms, 2,380 k-points, spin-polarised): 1.9 min on 4 vCPUs (Intel Xeon).", "Our DFT code, r²SCAN single point (6 atoms, 1,144 k-points, spin-polarised): 66 s on 4 vCPUs (AMD EPYC).", "Together these used 26 vCPU-minutes."]}}